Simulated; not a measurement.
{"formula": "TiTa3O6", "space_group": "R-3", "property": "lattice thermal conductivity", "of": {"temperature_K": 600}, "method": {"name": "the phonons' Boltzmann equation with three-phonon, four-phonon and isotope scattering, and wave-like tunnelling between branches, on forces from r²SCAN+U", "program": "The DFT code, phono3py 4.13 and FourPhonon 1.3, with our own scripts for the force constants", "known_error": "In our test of r²SCAN near 300 K on 44 crystals that are bonded in three dimensions, it lay typically 13% above single crystals' measured values and 50% above polycrystals', and one in ten was off by a factor of 2."}, "notes": ["The crystal is taken as perfectly ordered, and any mixing of its elements on one kind of site, as in a solid solution, would usually lower the conductivity, and greatly if their masses differ widely.", "The conductivity is a mean over directions, for the perfect lattice as it is at 0 K, whether or not that survives to this temperature.", "The force constants were fitted to the forces in 70 randomly displaced supercells, with Born charges found by perturbation theory with r²SCAN+U.", "The strongest bonds set the cubic forces' share, which says little of a loosely held atom.", "The carriers' medians are weighted by the heat that each mode carries, and that of the free path needn't be the product of the other two. These medians follow whichever modes still carry the heat, so more scattering can raise them.", "Branches are counted from the lowest at each wavevector.", "The phonons' mesh has 441 wavevectors, and a listed mode's share of the heat is that of all its equivalent wavevectors together. The modes nearest Γ also stand for the longer waves that the mesh misses, so their shares, and those of the lowest frequencies, depend on the mesh.", "Tunnelling between branches is in the conductivity, and is left out of the shares of the heat and of the medians.", "The grains' walls are taken to scatter every phonon. The values by axis within one grain have the bulk crystal's tunnelling.", "An element's sites are numbered in the order in which the structure lists them.", "Wavevectors q are in the reciprocal axes of the conventional cell.", "The values leave out spin–orbit coupling.", "The remaining notes are on the crystal's structure and ground state.", "In our tests on oxides, the gap in r²SCAN with a U missed measured ones by 0.5 eV on average, and was about as often too wide as too narrow."], "values": {"conductivity_W_per_m_K": 5.0, "conductivity_by_axis_W_per_m_K": {"a": 4.6, "b": 4.6, "c": 5.6}, "isotopically_pure_conductivity_W_per_m_K": 5.0, "conductivity_in_100_nm_grains_W_per_m_K": 3.1, "conductivity_by_axis_within_one_100_nm_grain_W_per_m_K": {"a": 2.8, "b": 2.8, "c": 3.6}, "frequency_below_which_heat_is_carried_in_100_nm_grains_cm-1": {"50%": 62, "90%": 165}, "percent_of_heat_by_the_lowest_three_branches_in_100_nm_grains": 84, "lattice_thermal_diffusivity_mm2_per_s": 1.7, "isochoric_heat_capacity_MJ_per_m3_K": 2.96, "heat_carriers": {"median_free_path_nm": 52, "median_speed_km_per_s": 3.1, "median_lifetime_ps": 15, "percent_of_heat_capacity_that_carries_half_the_heat": 0.5}, "frequency_below_which_heat_is_carried_cm-1": {"50%": 50, "90%": 100}, "percent_of_heat_by_frequency_cm-1": {"0 to 20": 8, "20 to 40": 29, "40 to 60": 24, "60 to 80": 18, "80 to 100": 10, "100 to 120": 2, "120 to 140": 1, "140 to 160": 1, "160 to 180": 2, "over 180": 5}, "percent_of_heat_by_branch": {"1": 41, "2": 26, "3": 23, "4": 1, "5": 1, "6": 1, "7 to 60": 7}, "modes_that_carry_the_most_heat": [{"branch": 1, "at": "q = (1/7, 0, 0)", "equivalent_wavevectors": 6, "frequency_cm-1": 19, "speed_km_per_s": 3.2, "lifetime_ps": 100, "percent_of_heat": 8.4}, {"branch": 3, "at": "q = (1/7, 0, 0)", "equivalent_wavevectors": 6, "frequency_cm-1": 38, "speed_km_per_s": 5.5, "lifetime_ps": 27, "percent_of_heat": 6.3}, {"branch": 1, "at": "q = (0, 1/7, 1/3)", "equivalent_wavevectors": 6, "frequency_cm-1": 29, "speed_km_per_s": 2.9, "lifetime_ps": 67, "percent_of_heat": 4.3}, {"branch": 2, "at": "q = (1/7, 0, 1/3)", "equivalent_wavevectors": 6, "frequency_cm-1": 32, "speed_km_per_s": 3.4, "lifetime_ps": 36, "percent_of_heat": 3.1}, {"branch": 2, "at": "q = (1/7, 0, 0)", "equivalent_wavevectors": 6, "frequency_cm-1": 24, "speed_km_per_s": 3.8, "lifetime_ps": 26, "percent_of_heat": 3.0}, {"branch": 1, "at": "q = (1/7, 0, 1/3)", "equivalent_wavevectors": 6, "frequency_cm-1": 27, "speed_km_per_s": 2.8, "lifetime_ps": 52, "percent_of_heat": 3.0}, {"branch": 3, "at": "q = (0, 1/7, 1/3)", "equivalent_wavevectors": 6, "frequency_cm-1": 57, "speed_km_per_s": 5.2, "lifetime_ps": 14, "percent_of_heat": 2.9}, {"branch": 3, "at": "q = (0, 0, 1/3)", "equivalent_wavevectors": 2, "frequency_cm-1": 43, "speed_km_per_s": 5.4, "lifetime_ps": 27, "percent_of_heat": 2.6}], "heat_capacity_weighted_anharmonic_linewidth_percent_of_frequency": 2.5, "cubic_forces_at_classical_thermal_displacements_percent_of_harmonic": 18, "four_phonon_percent_of_heat_carrying_phonons_scattering": 4, "tunnelling_percent_of_conductivity": 6}, "structure": {"cell": {"a": 7.911, "c": 14.429}, "sites": [["Ti", "6c", 0, 0, 0.2255], ["Ta", "18f", 0.0223, 0.2162, 0.4226], ["O", "18f", 0.0271, 0.2079, 0.6737], ["O", "18f", 0.0752, 0.2376, 0.1657]], "relaxed_in": "r²SCAN+U (U = 1.4 eV on Ti)", "starting_structure": "a guess, made by putting other elements into another crystal's structure, and relaxing or resizing it with learned potentials"}, "ground_state": {"method": "r²SCAN+U", "program": "dft", "energy_above_hull_meV_per_atom": 10, "magnetic_order": "none"}, "notes_on_the_results": {"notes": ["The conductivity would be 4% higher without four-phonon scattering, and unchanged in the relaxation-time approximation.", "Our own correction for the longest sound waves, which phono3py's mesh samples poorly, gives 15% of the conductivity.", "Tunnelling isn't calculated again for the mean values without four-phonon scattering, with one isotope of each element and in grains, but is held at 0.32 W/(m K).", "By the fitted force constants, the lowest optical mode at Γ is 112 cm⁻¹, moving the atoms mostly perpendicular to c, with 86% of its kinetic energy on Ta and 14% on O (13% on O2); and the lowest mode of the waves that double the cell, at q = (1/2, 0, 1/2), is 53 cm⁻¹, moving the atoms mostly perpendicular to c, with 83% of its kinetic energy on Ta and 11% on O.", "A separate calculation of its harmonic spectrum, by frozen waves, found no imaginary mode at its own wavevectors."]}, "run_times": {"this_property": ["Drawing of randomly displaced supercells: 3 s on 4 vCPUs (AMD EPYC).", "r²SCAN+U single point, 74 runs: from 11 s (60 atoms, 2×2×2 k-mesh) to 69 s (100 atoms, 16 k-points) on 16 vCPUs, summing to 38 min.", "r²SCAN+U DFPT permittivity and Born charges with their ground state (20 atoms, 80 k-points, 6×6×6 k-mesh for the field's response in a reduced basis): 5.6 min on 16 vCPUs (AMD EPYC).", "phono3py and FourPhonon, phonon Boltzmann transport with three-phonon scattering and randomly sampled four-phonon processes, after a fit of force constants to given forces (20 atoms, 441 three-phonon q-points): 4.4 min on 16 vCPUs (Intel Xeon).", "Together these used 13 vCPU-hours."]}}